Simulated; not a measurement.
{"formula": "Pt7Cu", "space_group": "Fm-3m", "property": "electron–phonon coupling and superconductivity", "method": {"name": "Harmonic phonons and their coupling to the electrons by linear response in PBEsol, with spin–orbit coupling, and then the isotropic Eliashberg equations, with an assumed μ* of 0.13, the conventional value (arXiv:cond-mat/9604124), which we take at the phonons' root mean square energy", "program": "dft", "known_error": "In our tests on 11 heavy superconductors it gave 0.4 to 3.4 times the measured transition temperatures, and typically 0.8 times."}, "notes": ["The mesh of phonons stands for a supercell 13 Å wide. The electrons' smearing of 0.4 eV, with which the phonons were calculated, can hide a weak charge-density wave. For the sums over the Fermi surface, the phonons and their coupling were interpolated onto a much denser mesh.", "A transition temperature of zero means that none was found down to 0.1 K.", "Our own script gets the gap at 0 K, which is Δ and not 2Δ, from the isotropic transition by Mitrović's fit, the coherence length from that gap, and the penetration depth from λ and the plasma energy, as means over directions for a crystal without defects.", "It's in PBEsol since we don't run r²SCAN's linear response with spin–orbit coupling."], "caution": "Some of these results are doubtful; see the notes after them.", "structure": {"cell": {"a": 7.806}, "sites": [["Pt", "4a", 0, 0, 0], ["Pt", "24d", 0, 0.25, 0.25], ["Cu", "4b", 0.5, 0.5, 0.5]], "relaxed_in": "r²SCAN", "starting_structure": "a measured one from the Crystallography Open Database"}, "values": {"electron_phonon_coupling_lambda": 0.39, "lambda_by_the_element_that_moves": {"Pt": 0.36, "Cu": 0.03}, "three_lowest_branches_share_of_lambda_percent": 22, "most_strongly_coupled_share_of_the_zone_that_gives_half_of_lambda_percent": 45, "superconducting_temperature_K": 0.19, "superconducting_temperature_at_other_mu_star_K": {"0.10": 0.48, "0.16": 0}, "superconducting_temperature_anisotropic_K": 0.25, "superconducting_temperature_by_mcmillans_formula_K": 0.22, "superconducting_temperature_by_allen_and_dynes_formula_K": 0.22, "superconducting_gap_meV": 0.029, "london_penetration_depth_nm": 38, "coherence_length_nm": 2200, "sommerfeld_coefficient_with_phonon_enhancement_mJ_per_K2_per_mol_of_formula_units": 32, "states_of_both_spins_at_fermi_level_per_eV_per_atom": 1.23, "plasma_energy_eV": 6.2, "root_mean_square_fermi_speed_1e6_m_per_s": 0.42, "coupling_weighted_logarithmic_mean_phonon_energy_meV": 13, "coupling_weighted_root_mean_square_phonon_energy_meV": 14, "lambda_times_mean_square_phonon_energy_meV2": 79, "phonon_energy_below_which_half_of_lambda_lies_meV": 13, "highest_phonon_energy_meV": 26}, "ground_state": {"method": "r²SCAN", "program": "dft", "energy_above_hull_meV_per_atom": 0, "magnetic_order": "none"}, "notes_on_the_results": {"notes": ["The values aren't for the structure given, but for the one to which it relaxes again in PBEsol without spin–orbit coupling, where its volume is 1.7% smaller.", "The density of states is averaged over much less than 0.1 eV, and a mean over that range differs from it.", "The anisotropic transition temperature is from equations that let the gap vary over the Fermi surface, and follow the density of states away from the Fermi level. At a quarter of that temperature, the middle 90% of the states at the Fermi level have gaps of 0.024 to 0.048 meV, a spread of 69% of their mean. With a transition under 1 K, that spread is unsure, and isn't among the values.", "With an eighth of the points on the mesh for the Fermi surface, λ comes out within 1%, and the transition within 0.1 K. The full mesh's density of states is within 3% of the converged one. The phonons' own mesh wasn't refined. At q = (0.5, 0.5, 0.5) in the reciprocal axes of the cell that is given, where a distortion would double the primitive cell, the phonons are merely interpolated, so an instability there could be missed."]}, "run_times": {"this_property": ["PBEsol single point, 2 runs (8 atoms): 5 s (4×4×4 k-mesh) and 5 s (9×9×9 k-mesh) on 4 vCPUs.", "PBEsol relaxation (8 atoms, 7×7×7 k-mesh, 5 steps): 6 s on 4 vCPUs (AMD EPYC 9R45).", "PBEsol+SOC DFPT electron–phonon coupling with its ground state, Boltzmann resistivity and Eliashberg equations (8 atoms, 128 k-points, 16-point q-mesh, 3,456-point fine k- and q-mesh): 4.4 h on 60 vCPUs (Intel Xeon).", "Together these used 264 vCPU-hours."]}}